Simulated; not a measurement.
{"formula": "KNaNdTaO5", "space_group": "P4/nmm", "property": "orbital make-up of the electronic states", "method": {"name": "r²SCAN, with Löwdin's projections of the states", "program": "our DFT code", "known_error": "In our tests on 61 crystals, our DFT code and VASP agreed within 0.05 eV on a centre and 1 point on a share nine times in ten, but another choice of orbitals often changes a share by 10 to 60% of itself, and typically moves a centre by 0.1 eV, or by 0.3 for an early metal's d and 0.7 for a metal's p."}, "notes": ["Our DFT code projects the states on free atoms' orbitals, made orthogonal by Löwdin's method, and our own script averages over energy, so counts and shares are approximate.", "A shell's centre is the mean energy of the middle 80% of its filled states, over all its element's atoms, and its marks are the means around their 10% and 90% points. Its count includes its share of the bonds, so a formally empty shell has one too.", "What a shell has below the lowest energy that is counted, as in the 2s bands of N, O and F, is left out, so its count can be short.", "Energies are from the valence-band top, and states are counted down to −12 eV, or −17 for K 3p. A shell may have gaps between its marks, so its centre is a mean and needn't be a level. Weight in a distant band can pull a mark far out, and the centre too.", "The shares of the highest filled and the lowest empty state are means over any states that are degenerate with them. Those within 0.3 eV can differ, since a flatter band nearby can outweigh that state.", "The rest of the states lies in shells that aren't named, such as most elements' outer s, or in no orbital, as between the atoms. Most metals' empty p shells aren't projected on, so their neighbours' counts and shares take in part of that weight.", "The d shell of Nd is wide enough to take in part of the neighbours' states, so its weight in the filled states can be too high.", "These states are calculated without spin–orbit coupling, which would split Ta 5d.", "The remaining notes are on the crystal's structure and ground state.", "Nd is calculated as trivalent, with its 4f electrons held in the core, so their moment and levels are left out. Its PAW file is pslibrary's, regenerated with an added f projector that was set by agreement with VASP.", "The gap in r²SCAN is usually too narrow, but the 4f levels that are left out, above all Pr's and Tb's, can really lie inside a wide gap, and make the real one narrower still.", "The ground state's values with spin–orbit coupling are our DFT code's without it, plus the changes that VASP finds in r²SCAN, since our DFT code can't add it with our PAW files that hold 4f electrons in the core."], "structure": {"origin_choice": 2, "cell": {"a": 5.742, "c": 8.246}, "sites": [["K", "2a", 0.75, 0.25, 0], ["Na", "2c", 0.25, 0.25, 0.2409], ["Nd", "2b", 0.75, 0.25, 0.5], ["Ta", "2c", 0.25, 0.25, 0.7431], ["O", "2c", 0.25, 0.25, 0.9664], ["O", "8j", 0.0201, 0.0201, 0.6726]], "relaxed_in": "r²SCAN", "starting_structure": "a calculated one from the Materials Project"}, "values": {"filled_shells": {"K 3p": {"electrons_per_atom": 6.0, "centre_eV": -12.67, "lower_mark_eV": -12.7, "upper_mark_eV": -12.6}, "Nd 5d": {"electrons_per_atom": 1.2, "centre_eV": -2.61, "lower_mark_eV": -3.8, "upper_mark_eV": -0.9}, "Ta 5d": {"electrons_per_atom": 2.5, "centre_eV": -3.3, "lower_mark_eV": -3.8, "upper_mark_eV": -2.7}, "O 2p": {"electrons_per_atom": 5.0, "centre_eV": -1.97, "lower_mark_eV": -3.5, "upper_mark_eV": -0.6}}, "shares_within_0.3_eV_of_the_valence_band_top_percent": {"O 2p": 97, "Nd 5d": 1, "the rest": 2}, "shares_within_0.3_eV_of_the_conduction_band_bottom_percent": {"Nd 5d": 46, "O 2p": 16, "Ta 5d": 16, "the rest": 22}, "shares_of_the_highest_filled_state_percent": {"O 2p": 99, "the rest": 1}, "shares_of_the_lowest_empty_state_percent": {"Nd 5d": 47, "Ta 5d": 17, "O 2p": 14, "the rest": 22}}, "ground_state": {"method": "r²SCAN", "program": "our DFT code", "energy_above_hull_meV_per_atom": 0, "magnetic_order_without_4f_moments": "none"}, "notes_on_the_results": {"notes": ["The highest energy at which K 3p holds most of the states is −12.55 eV, and the next band begins 8.45 eV above that."]}, "run_times": {"this_property": ["Our DFT code, r²SCAN single point with density of states (18 atoms, 75 k-points, 700-point k-mesh for the density of states): 16 s on 16 vCPUs (AMD EPYC)."]}}